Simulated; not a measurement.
{"formula": "Sr3Au2Zn2P4", "space_group": "P-3m1", "property": "orbital make-up of the electronic states", "method": {"name": "r²SCAN, with Löwdin's projections of the states", "program": "our DFT code", "known_error": "In our tests on 61 crystals, our DFT code and VASP agreed within 0.05 eV on a centre and 1 point on a share nine times in ten, but another choice of orbitals often changes a share by 10 to 60% of itself, and typically moves a centre by 0.1 eV, or by 0.3 for an early metal's d and 0.7 for a metal's p."}, "notes": ["Our DFT code projects the states on free atoms' orbitals, made orthogonal by Löwdin's method, and our own script averages over energy, so counts and shares are approximate.", "A shell's centre is the mean energy of the middle 80% of its filled states, over all its element's atoms, and its marks are the means around their 10% and 90% points. Its count includes its share of the bonds, so a formally empty shell has one too.", "In our tests against measurement (in arXiv:1505.05245 and arXiv:2007.11150), r²SCAN put the d states of Zn and Cd 1.6 to 3.2 eV too high.", "Energies are from the Fermi level, and states are counted down to −12 eV, or −17 for Zn 3d and P 3p. A shell may have gaps between its marks, so its centre is a mean and needn't be a level. Weight in a distant band can pull a mark far out, and the centre too.", "Densities of states are of both spins, and are converged to about 5%, except beside narrow peaks and in dips. Those at the Fermi level are averaged over about 0.1 eV, so beside a steep edge they take in its tail.", "The rest of the states lies in shells that aren't named, such as most elements' outer s, or in no orbital, as between the atoms. Most metals' empty p shells aren't projected on, so their neighbours' counts and shares take in part of that weight.", "The empty d shell of Sr is projected on for the shares, and not for the counts.", "The d shell of Sr is wide enough to take in part of the neighbours' states, so its weight at the Fermi level can be too high.", "These states are calculated without spin–orbit coupling, which would split Au 5d."], "caution": "The crystal's structure or ground state is in some doubt; see the notes after the results.", "values": {"filled_shells": {"Au 5d": {"electrons_per_atom": 9.7, "centre_eV": -5.81, "lower_mark_eV": -7.0, "upper_mark_eV": -3.9}, "Zn 3d": {"electrons_per_atom": 10.0, "centre_eV": -8.2, "lower_mark_eV": -8.4, "upper_mark_eV": -7.9}, "P 3p": {"electrons_per_atom": 4.6, "centre_eV": -3.64, "lower_mark_eV": -6.8, "upper_mark_eV": -1.8}}, "states_at_the_fermi_level_per_eV_per_atom": 0.053, "mean_states_per_eV_per_atom_in_ranges_from_the_fermi_level": {"−1.5 to 0 eV": 0.068, "−0.3 to 0 eV": 0.033, "0 to 0.3 eV": 0.2, "0 to 1.5 eV": 0.34}, "shares_at_the_fermi_level_percent": {"Sr 4d": 47, "P 3p": 15, "Au 5d": 3, "the rest": 34}, "states_at_the_fermi_level_per_eV_per_atom_of_its_element": {"Sr 4d": 0.091, "Au 5d": 0.009, "Zn 3d": 0.001, "P 3p": 0.022}}, "structure": {"cell": {"a": 4.255, "c": 15.543}, "sites": [["Sr", "1a", 0, 0, 0], ["Sr", "2c", 0, 0, 0.2773], ["Au", "2d", "1/3", "2/3", 0.1388], ["Zn", "2d", "1/3", "2/3", 0.5582], ["P", "2d", "1/3", "2/3", 0.3996], ["P", "2d", "1/3", "2/3", 0.8613]], "relaxed_in": "r²SCAN", "starting_structure": "a calculated one, made by putting other elements into a structure from the Materials Project or the Crystallography Open Database and relaxing it with the learned potential PET-OMat"}, "ground_state": {"method": "r²SCAN", "program": "our DFT code", "energy_above_hull_meV_per_atom": 21, "magnetic_order": "none"}, "notes_on_the_results": {"notes": ["Within 1.5 eV of the Fermi level the density of states, per eV and atom and averaged over about 0.1 eV, is highest (0.51) at +0.70 eV. It stays above half of that from +0.23 to +1.33 eV. Within 1.5 eV of the Fermi level it is lowest (0.030) at −0.10 eV.", "The remaining notes are on the crystal's structure and ground state.", "The ground state's bands, in r²SCAN, touch or overlap only slightly, and that functional can close a real gap."]}, "run_times": {"this_property": ["Our DFT code, r²SCAN single point with density of states, 2 runs (11 atoms, 300 k-points, 1,620-point k-mesh for the density of states): 18 to 21 s each on 16 vCPUs (AMD EPYC).", "Of these, the runs added for the analysis of the shells (methods run: r²SCAN) used 4.8 vCPU-minutes.", "Of these, the runs added for the analysis of the Fermi level (methods run: r²SCAN) used 5.6 vCPU-minutes.", "A calculation may also rest on runs that weren't added for it."]}}